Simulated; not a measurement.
{"formula": "CoHPO4·H2O", "space_group": "R-3", "property": "electric field gradients and quadrupole couplings", "method": {"name": "r²SCAN+U (U = 2.3 eV on Co)", "program": "dft", "known_error": "In our tests on 74 crystals, none a known magnet or with a U, 83 quadrupole couplings lay typically 10% from the measured ones, but small ones can be far off, and in four salts with nearly degenerate d orbitals Fe's Mössbauer splittings were mostly 1.6 to 3 times too large."}, "notes": ["The gradients are for atoms at rest. Vzz is the tensor's principal value of largest size. A coupling is the size of eQVzz/h, for the isotope's tabulated quadrupole moment Q (Stone, IAEA, INDC(NDS)-0833, 2021). A site's number counts its element's sites in the structure's order.", "The gradients are those of the magnetic state, whose order, uneven filling of the orbitals or slight distortion can give a site a gradient or an asymmetry that the structure's symmetry forbids. Where it makes a site's atoms differ, the largest is given. An NQR line leaves out the hyperfine field of that order, which would split it.", "Our tests had no ²H. Where water or a CH₃, NH₃ or NH₄ group turns, a measured coupling is an average, and can be far smaller.", "The remaining notes are on the crystal's structure and ground state.", "In our tests on oxides, the gap in r²SCAN with a U missed measured ones by 0.5 eV on average, and was about as often too wide as too narrow.", "r²SCAN+U can choose the wrong magnetic order, or give one to a crystal that really has none."], "caution": "Some of these results are doubtful; see the notes after them.", "structure": {"cell": {"a": 15.901, "c": 7.727}, "sites": [["Co", "18f", 0.0127, 0.2714, 0.188], ["H", "18f", 0.041, 0.8676, 0.3424], ["H", "18f", 0.0423, 0.8863, 1.006], ["H", "18f", 0.0374, 0.9038, 0.8131], ["P", "18f", 0.0682, 0.4937, 0.2449], ["O", "18f", 0.0001, 0.8576, 0.9056], ["O", "18f", 0.0043, 0.3861, 0.2911], ["O", "18f", 0.0246, 0.5543, 0.3092], ["O", "18f", 0.0308, 0.1646, 0.6803], ["O", "18f", 0.0837, 0.2416, 0.3856]], "relaxed_in": "r²SCAN+U (U = 2.3 eV on Co)", "starting_structure": "a measured one from the Crystallography Open Database"}, "values": {"sites": {"Co": {"Vzz_1e21_V_per_m2": 8.9, "asymmetry": 0.53, "Vzz_axis": "at 63° to its shortest bond (to O)", "isotope": "59Co", "quadrupole_coupling_size_MHz": 90.4, "highest_NQR_line_MHz": 18.8}, "H1": {"Vzz_1e21_V_per_m2": 2.58, "asymmetry": 0.15, "isotope": "2H", "quadrupole_coupling_size_MHz": 0.178, "highest_NQR_line_MHz": 0.14}, "H2": {"Vzz_1e21_V_per_m2": 3.59, "asymmetry": 0.09, "isotope": "2H", "quadrupole_coupling_size_MHz": 0.248, "highest_NQR_line_MHz": 0.191}, "H3": {"Vzz_1e21_V_per_m2": 3.25, "asymmetry": 0.11, "isotope": "2H", "quadrupole_coupling_size_MHz": 0.224, "highest_NQR_line_MHz": 0.174}, "P": {"Vzz_1e21_V_per_m2": 3.64, "asymmetry": 0.11}, "O1": {"Vzz_1e21_V_per_m2": -11.4, "asymmetry": 0.87, "isotope": "17O", "quadrupole_coupling_size_MHz": 7.06, "highest_NQR_line_MHz": 1.91}, "O2": {"Vzz_1e21_V_per_m2": 8.86, "asymmetry": 0.58, "isotope": "17O", "quadrupole_coupling_size_MHz": 5.48, "highest_NQR_line_MHz": 1.55}, "O3": {"Vzz_1e21_V_per_m2": 9.0, "asymmetry": 0.55, "isotope": "17O", "quadrupole_coupling_size_MHz": 5.57, "highest_NQR_line_MHz": 1.59}, "O4": {"Vzz_1e21_V_per_m2": -11.8, "asymmetry": 0.96, "isotope": "17O", "quadrupole_coupling_size_MHz": 7.33, "highest_NQR_line_MHz": 1.95}, "O5": {"Vzz_1e21_V_per_m2": 8.76, "asymmetry": 0.62, "isotope": "17O", "quadrupole_coupling_size_MHz": 5.42, "highest_NQR_line_MHz": 1.53}}}, "ground_state": {"method": "r²SCAN+U", "program": "dft", "energy_above_hull_meV_per_atom": 0, "magnetic_order": "ferrimagnetic", "kind_of_order_is_decided_in_this_method": false}, "notes_on_the_results": {"notes": ["By Löwdin's projections, Co's d orbitals hold 7.20 electrons, and dxy + dx²−y² − (dxz + dyz)/2 − dz² is +0.27, with z along the axis of Vzz. These counts move charge from anions to cations, so they compare only between sites with like neighbours, and to about 0.03 electron. A positive imbalance makes Vzz more positive, but uneven p orbitals, which aren't counted, often outweigh it.", "Where the asymmetry is near 1, Vzz's sign and axis say little.", "The remaining notes are on the crystal's structure and ground state.", "The magnetic order is undecided, since the lowest states are too close to rank with confidence.", "The gap depends on the order: in r²SCAN+U and on the same k-points, another state, with opposed spins and no net moment, has a gap that is 0.09 eV wider.", "The electrons with a U may settle in several states, and this is the lowest that a search found in this cell."]}, "run_times": {"this_property": ["r²SCAN+U single point with electric field gradients (60 atoms, 108 k-points, spin-polarised): 3.7 min on 16 vCPUs (AMD EPYC).", "r²SCAN+U single point (60 atoms, 108 k-points, spin-polarised): 5.7 min on 16 vCPUs (AMD EPYC).", "Together these used 2.5 vCPU-hours."]}}